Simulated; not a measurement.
{"material": "ZrS₂ on Mo₀.₅W₀.₅Se₂", "family": "stacked monolayers of transition-metal dichalcogenides", "design": {"first": "Mo0.5W0.5Se2", "second": "ZrS2"}, "what": "The band offsets of one monolayer on another. The barrier for an electron is the second sheet's conduction edge less the first's, and for a hole the first's valence edge less the second's. Where a sheet's two faces are of different elements, the one named last faces the other sheet. A polar sheet's free structure may be given either way up. No sheet's stability was tested. Structures are Cartesian, in Å.", "method": "Each free sheet is relaxed in r²SCAN+rVV10 within its structure type, after a rough relaxation in PBEsol. Its band edges against the vacuum are HSE06's, with r²SCAN's shift by spin–orbit coupling. A slightly strained common cell, relaxed in r²SCAN+rVV10, adds the dipole that joining makes. It stands for a twisted or incommensurate stack, on which the spacing and binding depend. The sheets' mixing of states and screening of each other are left out, as are excitons, and an alloy is one ordered cell. All is in VASP, without spin polarisation.", "check_against_measurements": {"summary": "Five measured barriers for electrons, all between dichalcogenides of Mo, W or Pt, were missed by 0.07 eV on average, and the difference between two that share a sheet by 0.13 eV, against 0.29 for predicting no change. Three are differences of excitons' energies that neglect their binding, so are probably too small (Baranowski 2017, Catanzaro 2023, Zhao 2024), one is converted from a valence offset (Li 2021, with Goryca 2019's gaps), and the only one from tunnelling spectra was missed by 0.26 eV (Zhang 2025). No polar sheet, no sheet of Zr, Hf or Pd, and no gap or binding energy was checked.", "properties": {"barrier for electrons": {"bar": "missed, with only five measured junctions and four independent changes, where it asks for six of each (their error in a change was 0.13 eV, against 0.29 for predicting none)", "least_change_taken_as_resolved": "0.3 eV"}}, "failed": {"barrier for holes": "an error in a change of 1.12 eV, against a bar of 0.35 and 1.07 for predicting no change, mostly through three doubtful measurements among nine"}}, "first": {"name": "Mo0.5W0.5Se2", "formula": "MoWSe4", "structure_type": "trigonal prisms, with the metals ordered in a 2×2 cell", "edges_against_the_facing_vacuum_eV": {"r2SCAN": {"valence": -5.431, "conduction": -3.841}, "HSE06": {"valence": -5.625, "conduction": -3.689}, "HSE06_with_spin_orbit_shift": {"valence": -5.459, "conduction": -3.7}}, "edges_in_this_cell's_zone": ["K", "K"], "gap_eV": 1.759, "least_direct_gap_eV": 1.759, "vacuum_rise_from_far_to_facing_side_eV": -0.0, "before_relaxing": {"symbols": ["Se", "Mo", "Se", "Se", "Mo", "Se", "Se", "W", "Se", "Se", "W", "Se"], "cell": [[6.7072, 0.0, 0.0], [-3.3536, 5.808606, 0.0], [0.0, 0.0, 17.349461]], "positions": [[-0.0, 1.936202, 7.0], [0.0, 0.0, 8.674731], [-0.0, 1.936202, 10.349461], [-1.6768, 4.840505, 7.0], [-1.6768, 2.904303, 8.674731], [-1.6768, 4.840505, 10.349461], [3.3536, 1.936202, 7.0], [3.3536, 0.0, 8.674731], [3.3536, 1.936202, 10.349461], [1.6768, 4.840505, 7.0], [1.6768, 2.904303, 8.674731], [1.6768, 4.840505, 10.349461]]}, "relaxed": {"symbols": ["Se", "Mo", "Se", "Se", "Mo", "Se", "Se", "W", "Se", "Se", "W", "Se"], "cell": [[6.614551, 0.000337, 0.0], [-3.306984, 5.727864, 0.0], [0.0, 0.0, 17.327171]], "positions": [[0.001063, 1.909902, 7.0], [0.004813, 0.002779, 8.663585], [0.001063, 1.909902, 10.327171], [-1.652429, 4.773834, 7.0], [-1.648679, 2.866711, 8.663585], [-1.652429, 4.773834, 10.327171], [3.306635, 1.909087, 7.002465], [-0.004978, 5.72499, 8.663585], [3.306635, 1.909087, 10.324706], [1.653143, 4.773019, 7.002465], [1.648514, 2.861058, 8.663585], [1.653143, 4.773019, 10.324706]]}}, "second": {"name": "ZrS2", "formula": "ZrS2", "structure_type": "octahedra, like CdI₂", "edges_against_the_facing_vacuum_eV": {"r2SCAN": {"valence": -6.782, "conduction": -5.244}, "HSE06": {"valence": -7.099, "conduction": -5.074}, "HSE06_with_spin_orbit_shift": {"valence": -7.056, "conduction": -5.076}}, "edges_in_this_cell's_zone": ["Γ", "M"], "gap_eV": 1.981, "least_direct_gap_eV": 2.562, "vacuum_rise_from_far_to_facing_side_eV": -0.0, "before_relaxing": {"symbols": ["S", "Zr", "S"], "cell": [[3.6751, 0.0, 0.0], [-1.83755, 3.18273, 0.0], [0.0, 0.0, 16.900193]], "positions": [[-0.0, 2.12182, 7.0], [0.0, 0.0, 8.450097], [1.83755, 1.06091, 9.900193]]}, "relaxed": {"symbols": ["S", "Zr", "S"], "cell": [[3.678316, 0.0, 0.0], [-1.839158, 3.185515, 0.0], [0.0, 0.0, 16.88292]], "positions": [[-0.0, 2.123677, 7.0], [-0.0, 0.0, 8.44146], [1.839158, 1.061838, 9.88292]]}}, "alignment": "type II, with electrons in ZrS₂ and holes in Mo₀.₅W₀.₅Se₂, 0.50 eV apart", "barriers_from_first_into_second_eV": {"electron": -1.262, "hole": 1.483}, "stack": {"principal_strains": [[0.0013, 0.0012], [-0.0012, -0.0013]], "spacing_A": 3.408, "rigid_binding_meV_per_A2": 15.68, "rise_of_second_sheet_by_the_dipole_eV": 0.114, "before_relaxing": {"symbols": ["Se", "Mo", "Se", "Se", "Mo", "Se", "Se", "W", "Se", "Se", "W", "Se", "Se", "Mo", "Se", "Se", "Mo", "Se", "Se", "W", "Se", "Se", "W", "Se", "Se", "Mo", "Se", "Se", "Mo", "Se", "Se", "W", "Se", "Se", "W", "Se", "Se", "Mo", "Se", "Se", "Mo", "Se", "Se", "W", "Se", "Se", "W", "Se", "S", "Zr", "S", "S", "Zr", "S", "S", "Zr", "S", "S", "Zr", "S", "S", "Zr", "S", "S", "Zr", "S", "S", "Zr", "S", "S", "Zr", "S", "S", "Zr", "S", "S", "Zr", "S", "S", "Zr", "S", "S", "Zr", "S", "S", "Zr", "S"], "cell": [[13.245157, 0.0, 0.0], [6.622578, 11.471315, 0.0], [0.0, 0.0, 23.549091]], "positions": [[4.966934, 4.778598, 7.0], [3.311289, 5.730093, 8.663585], [4.966934, 4.778598, 10.327171], [8.278223, 4.778598, 7.0], [6.622579, 5.730093, 8.663585], [8.278223, 4.778598, 10.327171], [3.311289, 1.912739, 7.002465], [8.278223, 2.873921, 8.663585], [3.311289, 1.912739, 10.324706], [6.622579, 1.912739, 7.002465], [4.966934, 2.873921, 8.663585], [6.622579, 1.912739, 10.324706], [11.589513, 4.778598, 7.0], [9.933868, 5.730093, 8.663585], [11.589513, 4.778598, 10.327171], [14.900802, 4.778598, 7.0], [13.245157, 5.730093, 8.663585], [14.900802, 4.778598, 10.327171], [9.933868, 1.912739, 7.002465], [14.900802, 2.873921, 8.663585], [9.933868, 1.912739, 10.324706], [13.245157, 1.912739, 7.002465], [11.589512, 2.873921, 8.663585], [13.245157, 1.912739, 10.324706], [8.278223, 10.514256, 7.0], [6.622579, 11.465751, 8.663585], [8.278223, 10.514256, 10.327171], [11.589513, 10.514256, 7.0], [9.933868, 11.465751, 8.663585], [11.589513, 10.514256, 10.327171], [6.622579, 7.648396, 7.002465], [11.589512, 8.609579, 8.663585], [6.622579, 7.648396, 10.324706], [9.933868, 7.648396, 7.002465], [8.278223, 8.609579, 8.663585], [9.933868, 7.648396, 10.324706], [14.900802, 10.514256, 7.0], [13.245157, 11.465751, 8.663585], [14.900802, 10.514256, 10.327171], [18.212091, 10.514256, 7.0], [16.556447, 11.465751, 8.663585], [18.212091, 10.514256, 10.327171], [13.245157, 7.648396, 7.002465], [18.212091, 8.609579, 8.663585], [13.245157, 7.648396, 10.324706], [16.556447, 7.648396, 7.002465], [14.900802, 8.609579, 8.663585], [16.556447, 7.648396, 10.324706], [15.083444, 9.288225, 16.549091], [16.611732, 10.758907, 15.107631], [14.574016, 11.347179, 13.666171], [14.064586, 5.758589, 16.549091], [15.592874, 7.229271, 15.107631], [13.555157, 7.817544, 13.666171], [13.045728, 2.228954, 16.549091], [14.574015, 3.699636, 15.107631], [12.536299, 4.287908, 13.666171], [11.51744, 8.405816, 16.549091], [13.045728, 9.876498, 15.107631], [11.008012, 10.46477, 13.666171], [10.498582, 4.87618, 16.549091], [12.02687, 6.346862, 15.107631], [9.989153, 6.935135, 13.666171], [9.479724, 1.346545, 16.549091], [11.008012, 2.817227, 15.107631], [8.970295, 3.405499, 13.666171], [7.951436, 7.523407, 16.549091], [9.479724, 8.994089, 15.107631], [7.442008, 9.582362, 13.666171], [6.932578, 3.993772, 16.549091], [8.460866, 5.464453, 15.107631], [6.42315, 6.052726, 13.666171], [5.91372, 0.464136, 16.549091], [7.442008, 1.934818, 15.107631], [5.404291, 2.523091, 13.666171], [4.385433, 6.640998, 16.549091], [5.91372, 8.11168, 15.107631], [17.121161, 8.699953, 13.666171], [3.366574, 3.111363, 16.549091], [4.894862, 4.582044, 15.107631], [16.102303, 5.170317, 13.666171], [8.970295, 11.053043, 16.549091], [3.876004, 1.052409, 15.107631], [1.838288, 1.640682, 13.666171], [18.649448, 10.170634, 16.549091], [0.31, 0.17, 15.107631], [11.517441, 0.758273, 13.666171]]}, "relaxed": {"symbols": ["Se", "Mo", "Se", "Se", "Mo", "Se", "Se", "W", "Se", "Se", "W", "Se", "Se", "Mo", "Se", "Se", "Mo", "Se", "Se", "W", "Se", "Se", "W", "Se", "Se", "Mo", "Se", "Se", "Mo", "Se", "Se", "W", "Se", "Se", "W", "Se", "Se", "Mo", "Se", "Se", "Mo", "Se", "Se", "W", "Se", "Se", "W", "Se", "S", "Zr", "S", "S", "Zr", "S", "S", "Zr", "S", "S", "Zr", "S", "S", "Zr", "S", "S", "Zr", "S", "S", "Zr", "S", "S", "Zr", "S", "S", "Zr", "S", "S", "Zr", "S", "S", "Zr", "S", "S", "Zr", "S", "S", "Zr", "S"], "cell": [[13.245157, 0.0, 0.0], [6.622578, 11.471315, 0.0], [0.0, 0.0, 23.621312]], "positions": [[4.967587, 4.778444, 7.002753], [3.310905, 5.727926, 8.664501], [4.966172, 4.77802, 10.331463], [8.277207, 4.778532, 7.002455], [6.621796, 5.730461, 8.666128], [8.277182, 4.781847, 10.32956], [3.311447, 1.913035, 7.004657], [8.278979, 2.874947, 8.665855], [3.314601, 1.913506, 10.327118], [6.623019, 1.913641, 7.004972], [4.968145, 2.874425, 8.665444], [6.626078, 1.911015, 10.325266], [11.589432, 4.777995, 7.001669], [9.932084, 5.730877, 8.662656], [11.584155, 4.781538, 10.325214], [14.900346, 4.777887, 7.002034], [13.243793, 5.728442, 8.66218], [14.897557, 4.777732, 10.327333], [9.934046, 1.91251, 7.005197], [14.900804, 2.873609, 8.665946], [9.933287, 1.912002, 10.328675], [13.245034, 1.913084, 7.006294], [11.588786, 2.874125, 8.666221], [13.244398, 1.913318, 10.328969], [8.278461, 10.514847, 7.002227], [6.622627, 11.466018, 8.666557], [8.281206, 10.517696, 10.327475], [11.589245, 10.514905, 7.0], [9.934986, 11.466935, 8.663562], [11.594757, 10.515182, 10.318774], [6.622255, 7.648225, 7.004679], [11.589617, 8.610272, 8.658916], [6.622472, 7.650038, 10.32778], [9.933063, 7.648921, 7.003269], [8.276776, 8.611763, 8.663737], [9.933417, 7.653105, 10.317351], [14.902114, 10.514239, 7.001084], [13.24748, 11.465863, 8.661582], [14.902359, 10.509343, 10.322871], [18.211903, 10.514177, 7.003118], [16.557629, 11.465044, 8.665755], [18.213242, 10.512288, 10.331161], [13.245263, 7.647746, 7.001732], [18.211879, 8.609332, 8.665696], [13.241996, 7.646638, 10.31357], [16.557037, 7.648176, 7.004581], [14.901045, 8.607575, 8.660973], [16.554269, 7.643111, 10.323491], [15.084389, 9.289006, 16.62062], [16.612541, 10.758729, 15.177276], [14.571768, 11.352183, 13.73736], [14.065315, 5.758336, 16.621157], [15.593495, 7.228023, 15.178253], [13.558176, 7.81965, 13.74329], [13.045404, 2.227302, 16.620564], [14.574388, 3.698709, 15.177317], [12.542029, 4.286769, 13.733283], [11.517666, 8.405406, 16.618844], [13.046017, 9.876911, 15.178682], [11.002912, 10.462013, 13.73919], [10.499153, 4.874362, 16.619992], [12.026521, 6.345675, 15.177942], [9.98999, 6.930637, 13.738643], [9.480947, 1.349275, 16.621045], [11.007972, 2.817489, 15.176049], [8.970593, 3.402427, 13.729101], [7.950827, 7.521773, 16.620449], [9.478429, 8.995285, 15.178836], [7.438906, 9.579835, 13.731636], [6.932236, 3.993418, 16.619642], [8.460054, 5.464823, 15.1764], [6.424484, 6.051951, 13.729437], [5.912083, 0.464133, 16.620201], [7.443607, 1.935019, 15.176601], [5.4009, 2.524583, 13.731124], [4.385162, 6.641381, 16.620782], [5.912626, 8.111889, 15.17669], [17.122829, 8.706042, 13.731772], [3.367728, 3.11145, 16.620165], [4.896002, 4.581963, 15.174919], [16.106061, 5.172888, 13.732057], [8.968227, 11.053536, 16.62046], [3.876295, 1.051717, 15.177127], [1.835362, 1.639977, 13.73011], [18.649722, 10.170864, 16.621312], [0.308294, 0.169844, 15.174518], [11.517067, 0.75865, 13.728168]]}}, "run_times": ["r²SCAN+rVV10 relaxation of a free sheet in VASP, on 5×5 k-points (12 atoms): 2,702 s on 16 vCPUs (Intel Xeon).", "r²SCAN and HSE06 bands of a free sheet in VASP, on 6×6 k-points (12 atoms): 463 s on 60 vCPUs (Intel Xeon).", "r²SCAN bands of a free sheet with spin–orbit coupling in VASP, on 6×6 k-points (12 atoms): 241 s on 60 vCPUs (Intel Xeon).", "r²SCAN+rVV10 relaxation of a free sheet in VASP, on 9×9 k-points (3 atoms): 298 s on 16 vCPUs (Intel Xeon).", "r²SCAN and HSE06 bands of a free sheet in VASP, on 12×12 k-points (3 atoms): 104 s on 16 vCPUs (Intel Xeon).", "r²SCAN bands of a free sheet with spin–orbit coupling in VASP, on 24×24 k-points (3 atoms): 201 s on 16 vCPUs (AMD EPYC).", "r²SCAN+rVV10 search for the stack's spacing in VASP, on 2×2 k-points (87 atoms): 1,965 s on 60 vCPUs (Intel Xeon).", "r²SCAN+rVV10 relaxation of the stack in VASP, on 2×2 k-points (87 atoms): 1,327 s on 60 vCPUs (Intel Xeon).", "r²SCAN+rVV10 energy and dipole of the stack in VASP, on 2×2 k-points (87 atoms): 1,231 s on 60 vCPUs (Intel Xeon).", "r²SCAN+rVV10 energy and dipole of the stack's lower sheet in VASP, on 2×2 k-points (48 atoms): 604 s on 60 vCPUs (Intel Xeon).", "r²SCAN+rVV10 energy and dipole of the stack's upper sheet in VASP, on 2×2 k-points (39 atoms): 362 s on 60 vCPUs (Intel Xeon)."]}